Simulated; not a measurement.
{"series": "The resistance of the Σ65 (810)[001] symmetric tilt boundary in cubic conductors", "what_changes": "the conductor, and with it any crystal structure and the boundary's lowest form, such as which element lies on its plane", "about": "These values are gathered from the members' own records, and the series may have further members that aren't given here. A pair of members is compared in the methods that have both. The methods disagree on it if two put it in opposite orders, each by more than any stated margin, and it's otherwise too close to tell if one is within that margin. Signs are counted likewise. A percentage is null where the mean size is within the margin. Agreement between methods doesn't show that they're right.", "quantities": [{"quantity": "the specific resistance at 300 K, in fΩ m²", "methods_and_checks": [{"for": ["Cu (fcc)", "Al (fcc)", "Rh (fcc)"], "about": "Landauer transmission from plane-wave DFT, in r²SCAN, PBEsol and LAK (the meta-GGA of Lebeda, Aschebrock and Kümmel), across one flat, ordered boundary that r²SCAN relaxed from potentials' proposals. The resistance leaves out the perfect crystals' ballistic one. This method missed its lab check. As a share of what measured polycrystals show for each boundary crossed, which is itself uncertain by up to twofold, the median resistance of clean coincidence boundaries was about 90% in Al, 20% in Cu and 20% in Ni. Against less certain measurements it was about 50% in Au and 80% in Mo. Aluminium's coherent twin resisted 9 times as much as in its one measurement, in each of two programs. Earlier studies by this method missed too, as real boundaries in bulk metals resisted more than the calculated ones."}, {"for": ["Ir (fcc)"], "about": "Landauer transmission from plane-wave DFT, in r²SCAN, PBEsol, LAK (the meta-GGA of Lebeda, Aschebrock and Kümmel) and PBEsol+SOC (with spin–orbit coupling), across one flat, ordered boundary that r²SCAN relaxed from potentials' proposals. The resistance leaves out the perfect crystals' ballistic one. This method missed its lab check. As a share of what measured polycrystals show for each boundary crossed, which is itself uncertain by up to twofold, the median resistance of clean coincidence boundaries was about 90% in Al, 20% in Cu and 20% in Ni. Against less certain measurements it was about 50% in Au and 80% in Mo. Aluminium's coherent twin resisted 9 times as much as in its one measurement, in each of two programs. Earlier studies by this method missed too, as real boundaries in bulk metals resisted more than the calculated ones."}], "members": [{"member": "Cu (fcc)", "note": "Few or none of the search's random starts led straight to this form, so a lower one may well exist. The bicrystal in which it was searched was distorted even in its grains' middles, so thicker grains may have another form.", "r²SCAN": 0.0782, "PBEsol": 0.0771, "LAK": 0.081}, {"member": "Al (fcc)", "r²SCAN": 0.248, "PBEsol": 0.23, "LAK": 0.251}, {"member": "Ir (fcc)", "note": "In the transmission's longer slab r²SCAN leaves a force of 0.14 eV/Å on a relaxed atom.", "r²SCAN": 0.415, "PBEsol": 0.409, "LAK": 0.433, "PBEsol+SOC": 0.443}, {"member": "Rh (fcc)", "r²SCAN": 0.231, "PBEsol": 0.237, "LAK": 0.224}], "agreement": {"margin": 0.02, "all methods": {"on_each_member's_sign": {"agree": 4, "disagree": 0}, "on_each_pair's_order": {"agree": 5, "disagree": 0, "too_close_to_tell": 1}}, "PBEsol against r²SCAN": {"on_each_member's_sign": {"agree": 4, "disagree": 0}, "on_each_pair's_order": {"agree": 5, "disagree": 0, "too_close_to_tell": 1}, "mean_difference": -0.00478, "mean_absolute_difference_as_percent_of_the_mean_size": 3.2, "mean_absolute_difference_in_changes_between_members_as_percent_of_their_mean_size": 7.5}, "LAK against r²SCAN": {"on_each_member's_sign": {"agree": 4, "disagree": 0}, "on_each_pair's_order": {"agree": 5, "disagree": 0, "too_close_to_tell": 1}, "mean_difference": 0.0042, "mean_absolute_difference_as_percent_of_the_mean_size": 3.2, "mean_absolute_difference_in_changes_between_members_as_percent_of_their_mean_size": 7.3}}}]}